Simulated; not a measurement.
{"step": "SiF* + H* → HF* + Si*", "face": "TaSi₂(10-12)", "about": "Part of a network of reactions for the thermal atomic layer deposition of TaSi2 on itself. The slab was cut from the crystal at rev-vdW-DF2's lattice (a = 4.800, c = 6.586 Å), and is 7.6 Å thick, with its lowest 52% of atoms held and Si outermost. In rev-vdW-DF2 it had the lowest surface energy of 24 endings of 6 low-index faces that aren't polar, each in its smallest cell, at chemical potentials midway between those of the film's equilibria with its two neighbouring solids. In rev-vdW-DF2's tests of this slab with Cl, CO and an adatom, a finer k-mesh than the energies' moved an energy of adsorption by up to 0.009 eV (0.6%), a wider cell (where the site was the same) by 0.01 eV (0.7%), and more held layers by 0.06 eV (3.8%), where the percentages are of those energies' mean size.", "method": "Plane-wave PAW DFT in our DFT code. rev-vdW-DF2 made the structures and vibrations, from starts that learned potentials proposed, and r²SCAN+rVV10, optB88-vdW and RPBE are single points on those structures. optB88-vdW is close kin to rev-vdW-DF2, so their agreement shows little, and RPBE has no dispersion, so it binds large fragments too weakly. A star marks what is adsorbed. Each fragment is alone in its cell on a clean face, where a film that grows is crowded and rough. Energies are electronic, with no zero-point energy unless they say so. The slab is Ta27Si60, with its lowest 45 atoms held, in a cell of 1.53 nm² by 22.5 Å, with a dipole correction. Its k-mesh is 2×2 shifted for structures and 3×3 shifted for energies, which are extrapolated from a Gaussian smearing of 0.2 eV. Each energy had a search for lower electronic states. rev-vdW-DF2's also tested for a magnet, and the other methods have spin only where it found one. Wavenumbers are with the slab held still, so by the reduced mass the stretch of a bond to one of its atoms is too low, by up to about half where that atom is much the lighter. Reactants and products are each at their lowest found, and apart, from runs that aren't among those timed here. Atoms count as bonded within 1.22 times the sum of their covalent radii plus 0.1 Å, and hollows of different stacking aren't told apart.", "search": "The learned potential PET-MAD began 18 scans and 40 guesses with the bonds half made, and refined the lowest, which it also tried at 24 other places. Another learned potential climbed from 32 copies of the lowest tops. DFT tried 4 of the lowest paths, and a lower one may exist. Moves between sites and conformers are taken to be faster than the step. One calculator jumped between all these structures, which is the likely cause of any warning on its trajectory's energy.", "known_errors": ["Against 15 barriers of small molecules on Ru, Rh, Ir and NiAl, derived from measurements (three are those of functionals that match molecular beams, one of them RPBE), the mean absolute error was 0.41 eV (46% of the mean size) in rev-vdW-DF2, 0.50 (55%) in r²SCAN+rVV10, 0.35 (39%) in optB88-vdW and 0.16 (18%) in RPBE. On average rev-vdW-DF2 put the 7 from the gas 0.56 eV (77%) too low, the 5 splittings on the surface 0.29 eV (31%) too low and the 3 recombinations 0.28 eV (22%) too high. In rev-vdW-DF2, 29 differences between them of over 0.2 eV (0.87 on average) were 58% off, and 86% had the right sign. So rev-vdW-DF2 missed our pass mark (0.2 eV and 25%, with differences under 50% off and 85% right in sign). RPBE met it. Trends between faces are barely tested. No measured case had a halogen, a precursor or a large ligand, or was on Mo or a silicide.", "A random 162 steps were searched again on PET-MAD alone, about three times as hard and from another seed. In rev-vdW-DF2 its top was over 0.1 eV lower (about 14% of a typical barrier) in 24, and that much higher in 11. Only 10 of the lower ones were converged saddles that lead to the products, and those were at most 0.5 eV lower.", "As a test of the program alone, VASP made r²SCAN+rVV10 single points on the same structures for 1099 steps of smaller fragments without spin. Its barriers differed from our DFT code's by a mean 0.004 eV (0.6% of their mean size), and by at most 0.03."], "outcome": "The top is a saddle that was converged on DFT's forces, with a negative curvature along its mode. DFT relaxations from its two sides gave the structures before and after it. Those could stop at 0.05 eV/Å, so either may be a shelf and no true minimum.", "top_above_the_reactants_eV": {"rev-vdW-DF2": 2.12, "r²SCAN+rVV10": 2.33, "optB88-vdW": 2.18, "RPBE": 2.09, "range": "0.24 eV, 11% of their mean size (0.21 eV without RPBE)"}, "reaction_energy_eV": {"rev-vdW-DF2": 1.57, "r²SCAN+rVV10": 1.8, "optB88-vdW": 1.49, "RPBE": 1.3, "range": "0.50 eV, 32% of their mean size (0.31 eV without RPBE)", "signs": "agree"}, "rates": {"about": "By transition-state theory, at kT/h over the highest in free energy of the top and the two sides, with no tunnelling, diffusion or count of equivalent paths. Where two fragments meet, a constant is per site, and is to be multiplied by both coverages. The adsorbate's atoms vibrate harmonically on a rigid slab, with imaginary modes and those under 50 cm⁻¹ raised to that, which understates the entropy of what is loosely bound.", "°C": [200, 300, 400], "forward": {"rev-vdW-DF2_zero_point_change_to_the_top_eV": -0.04, "rev-vdW-DF2_prefactor_over_the_top_at_300_°C_per_s": "9.0e+12", "log10_rate_constant_per_s": {"rev-vdW-DF2": [-9.3, -5.4, -2.6], "r²SCAN+rVV10": [-11.6, -7.2, -4.2], "optB88-vdW": [-9.9, -5.9, -3.0], "RPBE": [-9.0, -5.1, -2.4], "range": [2.6, 2.1, 1.8], "range_without_RPBE": [2.3, 1.8, 1.6]}}, "backward": {"rev-vdW-DF2_zero_point_change_to_the_top_eV": -0.07, "rev-vdW-DF2_prefactor_over_the_top_at_300_°C_per_s": "2.1e+11", "log10_rate_constant_per_s": {"rev-vdW-DF2": [6.2, 7.1, 7.7], "r²SCAN+rVV10": [6.4, 7.2, 7.8], "optB88-vdW": [4.8, 5.9, 6.7], "RPBE": [3.7, 5.0, 5.9], "range": [2.7, 2.2, 1.9], "range_without_RPBE": [1.6, 1.3, 1.1]}}}, "in_rev-vdW-DF2": {"apart": {"SiF*": "Si to 2 Si and 2 Ta", "H*": "H to 1 Si and 1 Ta", "HF*": "no bond to the slab", "Si*": "Si to 3 Si and 1 Ta"}, "along_the_path": {"before": {"eV_against_the_top_on_the_structures_mesh": -2.01, "parting_F1–Si2_Å": 1.62, "forming_F1–H3_Å": 3.1, "bonded": "Si to 2 Si and 2 Ta; H to 1 Si"}, "top": {"eV_against_the_top_on_the_structures_mesh": 0.0, "parting_F1–Si2_Å": 2.04, "forming_F1–H3_Å": 1.06, "bonded": "Si to 3 Si and 2 Ta"}, "after": {"eV_against_the_top_on_the_structures_mesh": -0.11, "parting_F1–Si2_Å": 2.98, "forming_F1–H3_Å": 0.95, "bonded": "Si to 3 Si and 2 Ta"}}, "at_the_top": {"bonds_to_the_slab_Å": {"Si2–Si(s)": [2.35, 2.4, 2.8], "Si2–Ta(s)": [2.6, 2.72]}, "own_bonds_Å": {"F1–Si2": 2.04, "F1–H3": 1.06}, "bader_charge_e": -0.24, "bader_charges_e": {"F1": -0.75, "Si2": -0.0, "H3": 0.52}, "work_function_eV": {"clean": 4.94, "with_it": 4.87}, "d_band_centre_of_the_bonded_atoms_when_clean_eV": 0.59, "largest_move_of_a_slab_atom_Å": 0.2, "wavenumbers_cm-1": "244i 77 151 231 267 294 624 859 1552", "structure_Å": "F1 0.00 0.00 1.89; Si2 0.81 0.94 0.28; H3 -0.30 -0.88 1.37; Si(s) 1.38 1.42 -2.43; Ta(s) -1.07 0.34 -1.60; Ta(s) 1.93 -0.84 -1.25; Si(s) -0.35 2.87 -0.57; Si(s) 2.95 1.69 -0.37"}}, "run_times": ["a search for a fragment's poses with the learned potential PET-MAD (89 atoms): 128 s on 16 vCPUs (AMD EPYC).", "a search for a step's saddles with the learned potential PET-MAD (90 atoms): 1,104 s on 16 vCPUs (AMD EPYC).", "rev-vdW-DF2 search for a saddle and its ends in our DFT code, with the learned potential PET-MAD choosing the steps, 2 runs (90 atoms): 425 to 648 s each on 16 vCPUs (AMD EPYC).", "rev-vdW-DF2 relaxation of a slab in our DFT code (87 atoms): 36 s on 16 vCPUs (AMD EPYC).", "rev-vdW-DF2 single point on a slab in our DFT code, with a search for lower electronic states, 3 runs (87 to 90 atoms): 24 to 279 s each on 16 vCPUs (AMD EPYC).", "r²SCAN+rVV10 single point on a slab in our DFT code, with a search for lower electronic states, 2 runs (87 to 90 atoms): 109 to 316 s each on 16 vCPUs (AMD EPYC, Intel Xeon).", "optB88-vdW single point on a slab in our DFT code, with a search for lower electronic states, 2 runs (87 to 90 atoms): 44 to 45 s each on 16 vCPUs (AMD EPYC).", "RPBE single point on a slab in our DFT code, with a search for lower electronic states, 2 runs (87 to 90 atoms): 38 to 39 s each on 16 vCPUs (AMD EPYC).", "searches for saddles and their ends with a learned potential, and not DFT (90 atoms): 38 s on one shared H100.", "rev-vdW-DF2 force constants of an adsorbate by finite differences in our DFT code (90 atoms): 271 s on 16 vCPUs (AMD EPYC)."]}